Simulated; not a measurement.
{"material": "Zr on Ga₂AsSb(001)", "family": "semiconductors under one contact", "design": {"semiconductor": "Ga2AsSb", "face": "(001)", "contact": "Zr"}, "name": "Zr on Ga₂AsSb(001)", "semiconductor": "Ga2AsSb", "semiconductor_face": "(001)", "contact": "Zr", "contact_structure": "hcp", "contact_space_group": "P6_3/mmc", "spin": "none, so any magnetic order is left out", "terminating_element": null, "segregated_element": null, "method": "Periodic cells of alternating semiconductor and contact, each with two interfaces and its own orientation of the contact, which takes the strain. The learned potential PET-MAD chose each cell's endings and arrangement. Our DFT code then relaxed all but the semiconductor's middle in r²SCAN (PAW, 480 eV). A barrier joins r²SCAN's Fermi level to the bulk's HSE06 band edges through the electrostatic potential in that middle, with spin–orbit coupling in the valence edge. It and the interface energy are means of the cell's two interfaces. The interface energy is against the bulk semiconductor and the strained contact, whose strain energy is the learned potential's, at the chemical potentials given, which are in the middle of any range that is left free, and against the pure element for any added atoms. That with no reservoir has each cell at the potentials that favour it least, of those that the two crystals allow with the difference between the two mixed elements held as given. A relaxation has settled once its forces are under 0.12 eV/Å and the next step promises under 0.03 eV, or once they are under 0.35 eV/Å and two steps have gained under 0.03 eV.", "check_against_measurements": {"summary": "The calculated electron barriers were compared with 84 published values, for cleanly laid metals and a few silicides on 16 semiconductors, and their difference between two semiconductors under one contact was 0.42 eV off (root mean square), or 0.38 eV without two partly finished cases. Diamond, SiC, GaN and ZnO were then set aside, as their barriers had been 0.6 to 1.2 eV off in separate checks of changing the contact, and on the other eleven it was 0.30 eV off, against 0.58 eV for predicting none, with barriers that were 0.16 eV too low on average, and nearly 0.4 eV on ZnS, ZnTe and CdTe. The difference between two contacts on one III–V crystal was worse than predicting none, and so was that between two nitrides or other such compounds on Si or Ge. On Ge, counting a later comparison, six of the seven contacts that were calculated under 0.35 eV measure 0.49 to 0.60. The ordered alloys, InAs, GaSb, AlSb, AlP, BP, BAs, BeTe, CdSe, the polar faces of CdS, compound contacts on any of these but Si and Ge, hole barriers, interface energies and the effect of changing the face are unchecked.", "properties": {"electron barrier": {"bar": "missed, with an error in a change of 0.42 eV, against a bar of 0.40 and 1.50 for predicting no change, once two partly finished cases are counted", "least_change_taken_as_resolved": "0.45 eV"}}, "failed": {"a barrier's change between two contacts on one III–V crystal": "an error in a change of 0.22 eV, against a bar of 0.40 and 0.17 for predicting no change", "a barrier's change between two nitrides or other such compounds on Si or Ge": "an error in a change of 0.36 eV, against a bar of 0.40 and 0.26 for predicting no change"}}, "notes": ["arsenic's chemical potential is against its layers as r²SCAN relaxed them, which lie much further apart than in grey arsenic", "every interface is clean and at 0 K; the search lets the outer 3 to 4 Å of each crystal mix, which for a reactive metal can take up most or all of the contact, as that may be only 11 Å thick", "the search is short and can miss the lowest arrangement, and the barriers have no image lowering or band bending", "the k-mesh is shifted to leave out the zone's centre, so states at a band's very edge aren't sampled; a negative barrier means that the Fermi level lies in the band, and its size is rough", "VASP supplied the band edges' small steps from the k-mesh to the true extrema, and the spin–orbit shift", "the two mixed elements' chemical potentials differ as the energies of formation of GaAs and GaSb do, or as nearly as the contact allows", "Ga₂AsSb is an ordered crystal, which stands for the alloy with equal parts", "a parent compound's calculated gap is 0.2 to 0.4 eV too narrow, so this crystal's is probably narrower than the real alloy's"], "caution": "Some of these results are doubtful; see the notes after them.", "electron_barrier_eV": 0.02, "hole_barrier_eV": 0.39, "hse06_band_gap_eV": 0.41, "interface_energy_J_per_m2": -1.74, "interface_energy_with_no_reservoir_J_per_m2": -1.62, "values_are": "means over the cells", "cells_without_a_result": 0, "barrier_standard_error_eV": 0.21, "barrier_standard_error_is": "from the difference between a cell's two interfaces", "chemical_potentials_against_the_elements_eV": {"Ga": -0.2, "As": -0.63, "Sb": -0.2, "Zr": 0.0}, "cells": [{"contact_face": "(10-11)", "contact_strains_percent": [-1.6, -6.9], "area_angstrom2": 52.3, "formula": "As17Ga24Sb12Zr36", "electron_barrier_eV": -0.0, "hole_barrier_eV": 0.42, "interface_energy_J_per_m2": -1.92, "rough_electron_barriers_at_the_semiconductors_upper_and_lower_faces_from_the_field_in_its_middle_eV": [-0.35, 0.34], "k_mesh": [6, 4, 1], "largest_force_eV_per_angstrom": 0.105, "relaxation_settled": true, "thickest_mixed_layer_angstrom": 3.0, "contact_atoms": 36, "contact_atoms_over_3.6_angstrom_from_the_semiconductors": 12, "structure_from_the_learned_potential": {"lattice_angstrom": [[4.176, 4.176, 0.0], [-8.351, 4.176, 0.0], [-0.97, 1.73, 40.633]], "species": ["Zr", "Zr", "Zr", "Zr", "Zr", "Zr", "As", "As", "As", "Zr", "Zr", "Zr", "Zr", "Zr", "Zr", "As", "Ga", "Ga", "Ga", "Sb", "Sb", "Sb", "Ga", "Ga", "Ga", "As", "As", "As", "Ga", "Ga", "Ga", "Sb", "Sb", "Sb", "Ga", "Ga", "Ga", "As", "As", "As", "Ga", "Ga", "Ga", "Sb", "Sb", "Sb", "Ga", "Ga", "Ga", "As", "As", "As", "Ga", "Ga", "Ga", "Sb", "Sb", "Sb", "Ga", "Ga", "Ga", "Zr", "Zr", "Zr", "As", "Zr", "Zr", "Zr", "As", "As", "As", "Zr", "Zr", "Zr", "Zr", "Zr", "Zr", "Zr", "Zr", "Zr", "Zr", "Zr", "Zr", "Zr", "Zr", "Zr", "Zr", "Zr", "Zr"], "cartesian_positions_angstrom": [[-3.44, 5.728, -18.222], [2.144, 3.04, -17.999], [-0.381, 4.806, -17.948], [-5.445, 3.603, -18.012], [0.164, 0.852, -17.903], [-2.3, 2.618, -17.861], [-4.049, 7.17, -15.92], [-0.023, 2.855, -15.876], [-4.182, 2.63, -15.763], [-6.15, 5.263, -15.41], [-2.146, 4.81, -15.281], [2.131, 4.874, -15.26], [-4.231, 6.978, -13.191], [0.125, 2.635, -13.145], [-4.264, 2.89, -13.123], [-6.298, 4.742, -12.808], [-2.074, 4.984, -12.572], [2.04, 4.899, -12.514], [2.09, 2.548, -11.096], [0.012, 6.097, -10.427], [-3.814, 6.246, -10.254], [-0.372, 2.081, -10.222], [-4.171, 4.071, -8.754], [-8.293, 4.16, -8.653], [-0.057, 4.154, -8.631], [-6.221, 4.2, -7.291], [2.088, 4.166, -7.31], [-2.127, 4.186, -7.272], [-2.093, 6.284, -5.911], [-6.259, 6.28, -5.909], [-2.088, 2.085, -5.913], [-4.176, 2.088, -4.326], [-4.176, 6.264, -4.326], [0.0, 2.088, -4.326], [-4.176, 4.176, -2.748], [0.0, 0.0, -2.748], [0.0, 4.176, -2.748], [-6.264, 4.176, -1.374], [2.088, 4.176, -1.374], [-2.088, 4.176, -1.374], [-2.088, 6.264, 0.0], [-6.264, 6.264, 0.0], [-2.088, 2.088, 0.0], [-4.176, 2.088, 1.579], [-4.176, 6.264, 1.579], [0.0, 2.088, 1.579], [-4.176, 4.176, 3.158], [0.0, 0.0, 3.158], [0.0, 4.176, 3.158], [-6.264, 4.176, 4.531], [2.088, 4.176, 4.531], [-2.088, 4.176, 4.531], [-2.089, 6.268, 5.89], [-6.298, 6.278, 5.895], [-2.052, 2.079, 5.88], [-4.204, 6.109, 7.555], [-4.145, 2.244, 7.502], [-0.005, 1.967, 7.62], [-3.903, 8.094, 9.31], [-0.15, 4.314, 9.03], [-4.161, 4.122, 9.443], [-6.229, 5.83, 9.984], [-2.015, 6.155, 10.075], [-1.944, 2.618, 10.123], [2.078, 4.225, 10.193], [-4.344, 8.21, 12.181], [0.02, 4.646, 12.014], [-3.95, 4.128, 12.139], [-6.156, 5.746, 12.614], [-2.122, 6.327, 12.799], [-1.704, 2.426, 12.847], [-4.457, 6.124, 14.766], [-1.919, 4.389, 14.815], [0.82, 2.98, 14.49], [-6.56, 4.016, 14.855], [-3.994, 2.268, 14.795], [-1.215, 0.838, 15.105], [-4.444, 4.332, 17.277], [1.204, 1.698, 17.23], [-1.679, 2.94, 17.477], [-1.872, 6.038, 17.458], [-4.53, 7.511, 17.61], [0.857, 4.688, 17.412], [-6.459, 3.887, 19.899], [-0.884, 1.152, 20.001], [-3.578, 2.573, 20.064], [-3.849, 5.555, 20.005], [1.703, 2.849, 20.063], [-1.016, 4.313, 20.184]]}, "structure_relaxed_in_r2scan": {"lattice_angstrom": [[4.176, 4.176, 0.0], [-8.351, 4.176, 0.0], [-1.025, 1.826, 40.638]], "species": ["Zr", "Zr", "Zr", "Zr", "Zr", "Zr", "As", "As", "As", "Zr", "Zr", "Zr", "Zr", "Zr", "Zr", "As", "Ga", "Ga", "Ga", "Sb", "Sb", "Sb", "Ga", "Ga", "Ga", "As", "As", "As", "Ga", "Ga", "Ga", "Sb", "Sb", "Sb", "Ga", "Ga", "Ga", "As", "As", "As", "Ga", "Ga", "Ga", "Sb", "Sb", "Sb", "Ga", "Ga", "Ga", "As", "As", "As", "Ga", "Ga", "Ga", "Sb", "Sb", "Sb", "Ga", "Ga", "Ga", "Zr", "Zr", "Zr", "As", "Zr", "Zr", "Zr", "As", "As", "As", "Zr", "Zr", "Zr", "Zr", "Zr", "Zr", "Zr", "Zr", "Zr", "Zr", "Zr", "Zr", "Zr", "Zr", "Zr", "Zr", "Zr", "Zr"], "cartesian_positions_angstrom": [[-3.33, 5.799, -18.306], [2.098, 2.814, -17.997], [-0.225, 4.871, -17.901], [-5.299, 3.586, -17.936], [0.028, 0.734, -18.01], [-2.256, 2.778, -17.898], [-4.069, 7.117, -15.937], [-0.04, 2.801, -15.91], [-4.058, 2.543, -15.723], [-6.211, 5.213, -15.405], [-2.141, 4.828, -15.329], [2.178, 4.802, -15.258], [-4.222, 6.844, -13.188], [0.157, 2.53, -13.188], [-4.262, 2.798, -13.11], [-6.286, 4.644, -12.817], [-2.051, 4.879, -12.602], [2.051, 4.791, -12.547], [2.077, 2.47, -11.104], [0.002, 6.137, -10.403], [-3.831, 6.266, -10.234], [-0.386, 2.072, -10.242], [-4.181, 4.097, -8.733], [-8.318, 4.175, -8.641], [-0.063, 4.163, -8.651], [-6.24, 4.211, -7.277], [2.072, 4.169, -7.294], [-2.123, 4.192, -7.262], [-2.095, 6.291, -5.911], [-6.26, 6.284, -5.902], [-2.088, 2.087, -5.914], [-4.176, 2.088, -4.326], [-4.176, 6.264, -4.326], [0.0, 2.088, -4.326], [-4.176, 4.176, -2.748], [0.0, 0.0, -2.748], [0.0, 4.176, -2.748], [-6.264, 4.176, -1.374], [2.088, 4.176, -1.374], [-2.088, 4.176, -1.374], [-2.088, 6.264, 0.0], [-6.264, 6.264, 0.0], [-2.088, 2.088, 0.0], [-4.176, 2.088, 1.579], [-4.176, 6.264, 1.579], [0.0, 2.088, 1.579], [-4.176, 4.176, 3.158], [0.0, 0.0, 3.158], [0.0, 4.176, 3.158], [-6.264, 4.176, 4.531], [2.088, 4.176, 4.531], [-2.088, 4.176, 4.531], [-2.111, 6.278, 5.877], [-6.229, 6.272, 5.958], [-2.014, 2.067, 5.862], [-4.11, 6.156, 7.626], [-4.146, 2.349, 7.36], [0.001, 2.036, 7.581], [-3.866, 8.264, 9.447], [-0.273, 4.459, 8.818], [-3.729, 3.76, 9.546], [-5.895, 5.738, 9.99], [-2.156, 6.18, 10.12], [-1.186, 2.514, 10.394], [1.965, 4.175, 10.164], [-4.452, 8.019, 12.216], [0.144, 4.998, 12.013], [-3.734, 4.006, 12.202], [-5.924, 5.498, 12.584], [-2.19, 6.255, 12.914], [-1.713, 2.281, 12.993], [-4.462, 6.029, 14.89], [-1.728, 4.318, 14.907], [0.819, 2.838, 14.007], [-6.653, 4.02, 14.918], [-3.954, 2.345, 14.85], [-1.252, 0.694, 15.186], [-4.686, 4.108, 17.321], [1.444, 2.041, 16.984], [-1.551, 2.762, 17.552], [-2.122, 5.75, 17.648], [-4.226, 7.732, 17.572], [0.668, 4.858, 17.465], [-6.405, 3.641, 19.974], [-1.366, 0.788, 20.0], [-3.478, 2.772, 20.028], [-4.231, 5.693, 19.94], [1.174, 2.45, 20.139], [-0.98, 4.494, 20.208]]}}, {"contact_face": "(0001)", "contact_strains_percent": [1.2, -5.5], "area_angstrom2": 104.6, "formula": "As31Ga48Sb24Zr71", "electron_barrier_eV": 0.05, "hole_barrier_eV": 0.36, "interface_energy_J_per_m2": -1.57, "rough_electron_barriers_at_the_semiconductors_upper_and_lower_faces_from_the_field_in_its_middle_eV": [0.29, -0.19], "depth_of_the_deepest_atom_whose_bonding_differs_from_the_bulks_angstrom": 6.0, "k_mesh": [4, 2, 1], "largest_force_eV_per_angstrom": 0.077, "relaxation_settled": true, "thickest_mixed_layer_angstrom": 3.6, "contact_atoms": 71, "contact_atoms_over_3.6_angstrom_from_the_semiconductors": 24, "structure_from_the_learned_potential": {"lattice_angstrom": [[4.176, 8.351, 0.0], [-8.351, 8.351, 0.0], [2.733, -3.688, 38.984]], "species": ["Zr", "Zr", "Zr", "Zr", "Zr", "Zr", "Zr", "Zr", "Zr", "Zr", "Zr", "Zr", "As", "As", "As", "As", "As", "As", "Zr", "Zr", "Zr", "Zr", "Zr", "Zr", "Zr", "Zr", "Ga", "As", "Zr", "Zr", "Zr", "Zr", "Ga", "Ga", "Ga", "Ga", "Zr", "Ga", "Sb", "Sb", "Sb", "Sb", "Sb", "Sb", "Ga", "Ga", "Ga", "Ga", "Ga", "Ga", "As", "As", "As", "As", "As", "As", "Ga", "Ga", "Ga", "Ga", "Ga", "Ga", "Sb", "Sb", "Sb", "Sb", "Sb", "Sb", "Ga", "Ga", "Ga", "Ga", "Ga", "Ga", "As", "As", "As", "As", "As", "As", "Ga", "Ga", "Ga", "Ga", "Ga", "Ga", "Sb", "Sb", "Sb", "Sb", "Sb", "Sb", "Ga", "Ga", "Ga", "Ga", "Ga", "Ga", "As", "As", "As", "As", "As", "As", "Ga", "Ga", "Ga", "Ga", "Ga", "Ga", "Sb", "Sb", "Sb", "Ga", "Ga", "Zr", "Ga", "Sb", "Sb", "Sb", "Ga", "Ga", "Ga", "Zr", "Zr", "Zr", "Zr", "Zr", "Zr", "Zr", "Zr", "Zr", "As", "As", "As", "As", "As", "As", "Zr", "Zr", "Zr", "Zr", "Zr", "Zr", "Zr", "Zr", "Zr", "Zr", "Zr", "Zr", "Zr", "Zr", "Zr", "Zr", "Zr", "Zr", "Zr", "Zr", "Zr", "Zr", "Zr", "Zr", "Zr", "Zr", "Zr", "Zr", "Zr", "Zr", "Zr", "Zr", "Zr", "Zr", "Zr", "Zr"], "cartesian_positions_angstrom": [[0.749, 3.655, -17.664], [-0.563, 0.934, -17.589], [-2.167, 4.046, -17.552], [-3.963, 6.514, -17.515], [-1.034, 11.953, -17.586], [-2.948, 14.662, -17.509], [-0.593, 6.515, -17.514], [-2.316, 9.087, -17.508], [-4.225, 11.779, -17.393], [2.417, 6.436, -17.194], [-5.776, 9.008, -17.376], [0.718, 9.512, -17.223], [-6.068, 12.502, -15.658], [-2.545, 12.848, -15.581], [-3.891, 8.561, -15.345], [-7.877, 8.077, -15.317], [0.702, 11.622, -15.253], [-0.6, 8.072, -15.197], [-0.784, 2.641, -14.842], [-2.479, 6.011, -14.717], [1.997, 8.388, -14.449], [-1.889, 10.45, -14.564], [-5.572, 6.642, -14.523], [0.518, 5.627, -14.494], [-6.032, 10.143, -14.507], [-4.536, 13.925, -14.093], [-4.16, 11.472, -12.912], [-1.082, 4.259, -12.716], [0.373, 12.121, -12.639], [-7.686, 8.327, -12.558], [-3.894, 8.618, -12.528], [-0.565, 8.396, -12.436], [1.935, 6.731, -12.241], [-2.254, 13.396, -12.321], [2.32, 9.797, -12.167], [-2.367, 6.342, -11.9], [1.552, 3.457, -12.048], [-2.018, 10.686, -11.734], [-4.285, 14.557, -10.497], [-4.624, 6.24, -10.432], [-0.004, 6.338, -10.297], [-0.021, 1.862, -10.205], [-4.547, 10.54, -10.28], [0.273, 10.414, -10.214], [0.015, 4.143, -8.735], [-4.155, 16.504, -8.606], [-4.213, 8.317, -8.721], [-4.145, 4.279, -8.65], [-4.151, 12.577, -8.673], [0.071, 8.28, -8.542], [-2.076, 12.546, -7.306], [-6.249, 8.317, -7.273], [-6.261, 12.551, -7.317], [2.138, 8.337, -7.219], [-2.051, 4.214, -7.316], [-2.104, 8.39, -7.336], [-2.097, 10.459, -5.91], [-6.259, 6.256, -5.887], [-6.266, 10.448, -5.917], [2.081, 6.25, -5.878], [2.096, 10.466, -5.901], [-2.085, 6.303, -5.915], [0.0, 10.439, -4.326], [-4.176, 6.264, -4.326], [-4.176, 10.439, -4.326], [-4.176, 14.615, -4.326], [0.0, 2.088, -4.326], [0.0, 6.264, -4.326], [-4.176, 4.176, -2.748], [-4.176, 8.351, -2.748], [-4.176, 12.527, -2.748], [0.0, 0.0, -2.748], [0.0, 4.176, -2.748], [0.0, 8.351, -2.748], [-2.088, 12.527, -1.374], [-6.264, 8.351, -1.374], [-6.264, 12.527, -1.374], [2.088, 8.351, -1.374], [-2.088, 4.176, -1.374], [-2.088, 8.351, -1.374], [-2.088, 10.439, 0.0], [-6.264, 6.264, 0.0], [-6.264, 10.439, 0.0], [2.088, 6.264, 0.0], [2.088, 10.439, 0.0], [-2.088, 6.264, 0.0], [0.0, 10.439, 1.579], [-4.176, 6.264, 1.579], [-4.176, 10.439, 1.579], [-4.176, 14.615, 1.579], [0.0, 2.088, 1.579], [0.0, 6.264, 1.579], [-4.176, 4.176, 3.158], [-4.176, 8.351, 3.158], [-4.176, 12.527, 3.158], [0.0, 0.0, 3.158], [0.0, 4.176, 3.158], [0.0, 8.351, 3.158], [-2.088, 12.527, 4.531], [-6.264, 8.351, 4.531], [-6.264, 12.527, 4.531], [2.088, 8.351, 4.531], [-2.088, 4.176, 4.531], [-2.088, 8.351, 4.531], [-2.246, 10.487, 5.936], [-6.255, 6.254, 6.012], [-7.179, 10.424, 5.608], [2.09, 6.252, 5.782], [2.744, 10.427, 5.754], [-2.075, 6.24, 6.069], [0.648, 5.286, 7.873], [0.21, 10.328, 6.992], [-4.304, 14.051, 7.486], [-3.659, 11.402, 7.842], [-0.886, 1.053, 8.109], [-6.797, 7.882, 8.491], [0.071, 7.902, 8.158], [-6.341, 10.796, 8.097], [-3.879, 8.384, 8.459], [-5.088, 5.442, 8.719], [-2.142, 6.153, 8.615], [-1.493, 11.07, 9.239], [-1.445, 3.573, 9.126], [1.019, 9.889, 9.796], [2.523, 7.04, 9.688], [-1.713, 8.441, 10.525], [-3.368, 13.306, 10.5], [0.519, 1.97, 10.552], [-4.562, 10.363, 10.497], [-4.119, 4.257, 11.195], [-0.368, 5.383, 10.909], [-5.092, 7.347, 11.1], [-7.792, 7.664, 11.241], [-6.103, 12.648, 11.145], [-2.258, 11.035, 11.782], [0.811, 7.863, 11.608], [-1.761, 2.929, 11.759], [-2.712, 6.465, 12.076], [-1.089, 0.675, 13.148], [-3.068, 9.12, 13.5], [0.084, 9.972, 13.236], [-6.248, 9.224, 13.394], [0.57, 3.53, 13.435], [2.162, 6.103, 13.261], [-3.215, 14.711, 13.677], [-4.567, 11.875, 13.438], [-1.522, 12.311, 14.037], [-2.388, 4.28, 13.956], [-0.712, 7.018, 13.8], [-4.439, 6.598, 14.167], [-3.239, 11.133, 16.358], [-1.591, 8.489, 16.306], [0.133, 5.354, 16.147], [-6.342, 11.18, 16.144], [-4.704, 8.5, 16.297], [-2.907, 5.685, 16.56], [-1.066, 2.513, 16.054], [-7.871, 8.3, 16.0], [-1.917, 13.99, 16.608], [0.044, 11.139, 16.299], [1.471, 8.172, 15.996], [-4.985, 13.826, 16.186], [-3.012, 9.358, 19.038], [-1.21, 6.465, 18.962], [0.507, 3.65, 18.858], [-6.18, 9.396, 18.705], [-4.358, 6.537, 19.017], [-2.603, 3.692, 18.894], [-0.999, 0.945, 18.7], [-3.459, 15.103, 18.959], [-1.548, 12.032, 18.927], [0.123, 9.244, 18.822], [1.861, 6.432, 18.778], [-4.604, 12.234, 19.025]]}, "structure_relaxed_in_r2scan": {"lattice_angstrom": [[4.176, 8.351, 0.0], [-8.351, 8.351, 0.0], [2.394, -3.737, 38.913]], "species": ["Zr", "Zr", "Zr", "Zr", "Zr", "Zr", "Zr", "Zr", "Zr", "Zr", "Zr", "Zr", "As", "As", "As", "As", "As", "As", "Zr", "Zr", "Zr", "Zr", "Zr", "Zr", "Zr", "Zr", "Ga", "As", "Zr", "Zr", "Zr", "Zr", "Ga", "Ga", "Ga", "Ga", "Zr", "Ga", "Sb", "Sb", "Sb", "Sb", "Sb", "Sb", "Ga", "Ga", "Ga", "Ga", "Ga", "Ga", "As", "As", "As", "As", "As", "As", "Ga", "Ga", "Ga", "Ga", "Ga", "Ga", "Sb", "Sb", "Sb", "Sb", "Sb", "Sb", "Ga", "Ga", "Ga", "Ga", "Ga", "Ga", "As", "As", "As", "As", "As", "As", "Ga", "Ga", "Ga", "Ga", "Ga", "Ga", "Sb", "Sb", "Sb", "Sb", "Sb", "Sb", "Ga", "Ga", "Ga", "Ga", "Ga", "Ga", "As", "As", "As", "As", "As", "As", "Ga", "Ga", "Ga", "Ga", "Ga", "Ga", "Sb", "Sb", "Sb", "Ga", "Ga", "Zr", "Ga", "Sb", "Sb", "Sb", "Ga", "Ga", "Ga", "Zr", "Zr", "Zr", "Zr", "Zr", "Zr", "Zr", "Zr", "Zr", "As", "As", "As", "As", "As", "As", "Zr", "Zr", "Zr", "Zr", "Zr", "Zr", "Zr", "Zr", "Zr", "Zr", "Zr", "Zr", "Zr", "Zr", "Zr", "Zr", "Zr", "Zr", "Zr", "Zr", "Zr", "Zr", "Zr", "Zr", "Zr", "Zr", "Zr", "Zr", "Zr", "Zr", "Zr", "Zr", "Zr", "Zr", "Zr", "Zr"], "cartesian_positions_angstrom": [[0.856, 3.555, -17.527], [-0.515, 0.826, -17.593], [-2.072, 3.898, -17.518], [-3.773, 6.332, -17.544], [-0.964, 11.934, -17.452], [-3.07, 14.415, -17.45], [-0.466, 6.402, -17.404], [-2.218, 8.958, -17.375], [-4.383, 11.557, -17.198], [2.455, 6.218, -16.847], [-5.741, 8.726, -17.373], [0.79, 9.44, -17.178], [-6.269, 12.189, -15.179], [-2.631, 12.62, -15.471], [-3.769, 8.293, -15.292], [-7.925, 7.871, -15.323], [0.791, 11.426, -15.163], [-0.576, 8.039, -15.129], [-0.605, 2.524, -14.798], [-2.406, 5.836, -14.733], [2.002, 8.396, -14.366], [-1.853, 10.292, -14.488], [-5.559, 6.439, -14.628], [0.535, 5.729, -14.367], [-5.95, 9.681, -14.546], [-4.532, 13.868, -14.022], [-4.108, 11.293, -12.975], [-0.999, 4.177, -12.73], [0.448, 12.055, -12.547], [-7.703, 8.278, -12.555], [-3.868, 8.429, -12.492], [-0.466, 8.364, -12.34], [2.041, 6.642, -12.107], [-2.168, 13.208, -12.448], [2.285, 9.733, -12.061], [-2.234, 6.271, -11.884], [1.63, 3.268, -12.26], [-2.022, 10.563, -11.697], [-4.125, 14.576, -10.443], [-4.536, 6.194, -10.416], [0.044, 6.253, -10.251], [-0.018, 1.914, -10.209], [-4.577, 10.489, -10.315], [0.177, 10.393, -10.112], [-0.03, 4.096, -8.672], [-4.125, 16.539, -8.624], [-4.18, 8.292, -8.735], [-4.175, 4.264, -8.602], [-4.184, 12.546, -8.707], [0.064, 8.227, -8.524], [-2.116, 12.527, -7.293], [-6.224, 8.318, -7.275], [-6.273, 12.524, -7.314], [2.152, 8.336, -7.226], [-2.087, 4.208, -7.269], [-2.096, 8.38, -7.315], [-2.094, 10.446, -5.906], [-6.257, 6.253, -5.895], [-6.26, 10.433, -5.918], [2.083, 6.24, -5.892], [2.09, 10.447, -5.893], [-2.09, 6.304, -5.903], [0.0, 10.439, -4.326], [-4.176, 6.264, -4.326], [-4.176, 10.439, -4.326], [-4.176, 14.615, -4.326], [0.0, 2.088, -4.326], [0.0, 6.264, -4.326], [-4.176, 4.176, -2.748], [-4.176, 8.351, -2.748], [-4.176, 12.527, -2.748], [0.0, 0.0, -2.748], [0.0, 4.176, -2.748], [0.0, 8.351, -2.748], [-2.088, 12.527, -1.374], [-6.264, 8.351, -1.374], [-6.264, 12.527, -1.374], [2.088, 8.351, -1.374], [-2.088, 4.176, -1.374], [-2.088, 8.351, -1.374], [-2.088, 10.439, 0.0], [-6.264, 6.264, 0.0], [-6.264, 10.439, 0.0], [2.088, 6.264, 0.0], [2.088, 10.439, 0.0], [-2.088, 6.264, 0.0], [0.0, 10.439, 1.579], [-4.176, 6.264, 1.579], [-4.176, 10.439, 1.579], [-4.176, 14.615, 1.579], [0.0, 2.088, 1.579], [0.0, 6.264, 1.579], [-4.176, 4.176, 3.158], [-4.176, 8.351, 3.158], [-4.176, 12.527, 3.158], [0.0, 0.0, 3.158], [0.0, 4.176, 3.158], [0.0, 8.351, 3.158], [-2.088, 12.527, 4.531], [-6.264, 8.351, 4.531], [-6.264, 12.527, 4.531], [2.088, 8.351, 4.531], [-2.088, 4.176, 4.531], [-2.088, 8.351, 4.531], [-2.226, 10.501, 6.011], [-6.354, 6.255, 5.996], [-7.168, 10.444, 5.57], [2.08, 6.241, 5.774], [2.806, 10.392, 5.792], [-2.061, 6.251, 6.038], [0.763, 5.32, 8.042], [0.33, 10.505, 7.14], [-4.407, 14.025, 7.574], [-3.719, 11.368, 7.903], [-1.018, 1.0, 8.166], [-6.831, 7.823, 8.475], [0.036, 7.953, 8.302], [-6.388, 10.709, 8.108], [-3.928, 8.354, 8.512], [-5.114, 5.42, 8.788], [-2.079, 6.242, 8.584], [-1.59, 11.071, 9.284], [-1.564, 3.623, 8.931], [0.952, 9.91, 9.931], [2.504, 7.007, 9.876], [-1.788, 8.502, 10.613], [-3.414, 13.277, 10.479], [0.346, 1.955, 10.485], [-4.668, 10.347, 10.568], [-4.24, 4.231, 11.3], [-0.481, 5.303, 10.931], [-5.112, 7.296, 11.15], [-7.768, 7.682, 11.192], [-6.193, 12.615, 11.266], [-2.414, 11.084, 11.893], [0.691, 7.756, 11.671], [-1.832, 2.902, 11.838], [-2.75, 6.434, 12.095], [-1.232, 0.527, 13.025], [-3.178, 9.145, 13.582], [0.002, 9.995, 13.146], [-6.363, 9.149, 13.37], [0.448, 3.349, 13.475], [1.934, 5.979, 13.494], [-3.376, 14.701, 13.621], [-4.699, 11.818, 13.622], [-1.557, 12.328, 14.145], [-2.449, 4.308, 14.009], [-0.848, 7.099, 13.879], [-4.471, 6.567, 14.235], [-3.468, 11.068, 16.491], [-2.091, 7.844, 16.551], [-0.12, 5.248, 16.189], [-6.554, 11.1, 16.235], [-5.005, 8.551, 16.179], [-3.338, 5.0, 16.704], [-1.368, 2.415, 16.06], [-8.133, 8.302, 15.912], [-2.158, 14.095, 16.547], [-0.343, 10.486, 16.22], [1.234, 7.968, 16.089], [-5.151, 13.735, 16.318], [-3.141, 9.435, 19.292], [-1.463, 6.007, 19.075], [0.358, 3.472, 18.886], [-6.326, 9.279, 18.74], [-4.421, 6.594, 18.974], [-2.913, 3.214, 19.015], [-1.18, 0.705, 18.635], [-3.638, 14.96, 18.91], [-1.591, 12.058, 18.729], [-0.171, 8.83, 18.883], [1.642, 6.262, 18.862], [-4.738, 12.106, 19.149]]}}], "notes_on_the_results": {"notes": ["in cells 1 and 2 the two interfaces together are rich in the semiconductor's anions, as the search could choose among a face's endings and add atoms; a real contact with fewer to draw on could have another barrier", "at electron barriers under 0.19 eV the Fermi level is inside r²SCAN's own conduction band, whose electrons may hold the barrier up", "in all of its cells the two crystals have mixed, so the interface isn't abrupt: the barrier there is that of the mixed layer found, and not of the contact's own crystal and face, and the interface energy includes the heat of that reaction, as far as this thin cell and short search let it go", "the search could add or remove atoms at the chemical potentials given, as if from a reservoir, and the interface energy includes what that gained; had the two crystals been their only source, with pure elements left over or the alloy's proportions shifted, the same cells would give −1.62 J/m², or less if those elements reacted in turn", "along (001) this ordered alloy is a stack of pure planes, and the search tried only three of each face's four endings, so which parent compound's layer meets the contact, and a surplus of up to a plane, may come from that limit or from only a slight preference"]}, "run_times": ["structure search with the learned potential PET-MAD, 3 runs (89 to 174 atoms): 323 to 707 s each on 16 vCPUs (AMD EPYC, Intel Xeon).", "r²SCAN relaxation in our DFT code (89 atoms): 211 s on 16 vCPUs (AMD EPYC).", "r²SCAN single point in our DFT code (89 atoms): 990 s on 16 vCPUs (Intel Xeon).", "r²SCAN relaxation in our DFT code (174 atoms): 901 s on 60 vCPUs (AMD EPYC).", "r²SCAN single point in our DFT code (174 atoms): 136 s on 60 vCPUs (AMD EPYC)."]}